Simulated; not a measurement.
{"formula": "KBr", "space_group": "Fm-3m", "property": "the elastic constants, and the bulk, shear and Young's moduli", "method": {"name": "small strains, starting from the crystal as relaxed in r²SCAN+rVV10", "program": "our DFT code", "run_in": "r²SCAN+rVV10", "as_run": ["Our DFT code strained the relaxed crystal, in r²SCAN+rVV10."], "in_general": "The cell is strained slightly along each independent direction, its atoms are relaxed, and the elastic constants are read from the stresses, in the ground state's own method and magnetic order. The moduli are Hill's means for a dense polycrystal at 0 K. They say how a perfect crystal gives at first, and nothing of when it yields or breaks. Our DFT code, VASP or ABINIT gives the forces and stresses, and our own scripts fit the constants to them. Outside our DFT code they also relax the atoms, and they correct VASP's stress for its cutoff."}, "notes": ["Our DFT code strained the relaxed crystal, in r²SCAN+rVV10."], "caution": "Some of these results are doubtful; see the notes after them.", "values": {"bulk_modulus_in_GPa": 18, "shear_modulus_in_GPa": 9, "Young's_modulus_in_GPa": 24}, "structure": {"cell": {"a": 6.54}, "sites": [["K", "4a", 0, 0, 0], ["Br", "4b", 0.5, 0.5, 0.5]], "relaxed_in": "r²SCAN+rVV10", "starting_structure": "a measured one from the Crystallography Open Database"}, "notes_on_the_results": {"notes": ["Elastic constants in GPa (atoms relaxed under strains of about 1%): C₁₁ = 44.7, C₁₂ = 4.2, C₄₄ = 5.1.", "A polycrystal, by Hill's mean: bulk modulus 17.7 GPa, shear modulus 9.2 GPa, Young's modulus 23.5 GPa, Poisson's ratio 0.28. The crystal is so anisotropic that the mean is only a rough guide, since Reuss's and Voigt's bounds put the shear modulus between 7.3 and 11.2 GPa."]}, "run_times": {"this_calculation": ["Our DFT code, r²SCAN+rVV10 relaxation in a fixed cell for the elastic constants, 2 runs (2 atoms, 7×7×7 k-mesh, 1 step): 5 to 6 s each on 4 vCPUs (Intel Xeon)."]}}